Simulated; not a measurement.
{"formula": "Cu2HgSiSe2S2", "space_group": "Fmm2", "property": "point defect", "of": {"defect": "Eu on Hg's site"}, "method": {"name": "HSE06 supercell at one k-point, with the atoms held where r²SCAN left them after a search in PBEsol, and corrected for its size", "program": "VASP 6.6.1, with our DFT code for the band gap and the permittivities, and pydefect 0.10.1 for the correction", "known_error": "Levels of a 4f shell weren't checked against measurement, but in r²SCAN Eu's lay 1.1 and 2.9 eV nearer the valence band, in two crystals, than an empirical model of spectra puts them."}, "notes": ["Charges from +3 to −1 were calculated, in a supercell of 48 atoms whose images lie 10.3 Å apart. There, at one mean-value k-point, away from Γ, VASP relaxed 17 defect structures with PBEsol, and then, with r²SCAN, the best at each charge that the defect held. A relaxation stops, often at its first step in the second functional, once it is predicted to gain under 4 meV more in the first or 8 meV in the second, and that gain is counted. One that runs out of steps may have up to 50 meV left. The size correction (after Kumagai and Oba) uses a static permittivity of 10.9 to 17.2 by axis, from our DFT code's perturbation theory with r²SCAN. That functional gives this crystal a direct gap of only 0.53 eV, so the permittivity is a rough one, from a coarse k-mesh that avoids the points of high symmetry.", "Each charge's spin was set by Hund's rule.", "The remaining notes are on the crystal's structure and ground state.", "r²SCAN puts Cu's and Ag's filled d levels too high, so such a compound's gap is typically 0.6 to 1.1 eV too narrow, and can close."], "caution": "Some of these results are doubtful; see the notes after them.", "structure": {"cell": {"a": 7.92, "b": 7.962, "c": 10.574}, "sites": [["Cu", "8b", 0.25, 0.25, 0], ["Hg", "4a", 0, 0, 0.2376], ["Si", "4a", 0, 0, 0.7272], ["Se", "8c", 0, 0.2195, 0.8681], ["S", "8d", 0.2167, 0, 0.6043]], "relaxed_in": "r²SCAN", "starting_structure": "a calculated one from the Open Quantum Materials Database"}, "values": {"stable_charges": null, "transition_levels": null}, "ground_state": {"method": "r²SCAN", "program": "our DFT code", "energy_above_hull_meV_per_atom": 23, "magnetic_order": "none"}, "notes_on_the_results": {"notes": ["VASP then ran HSE06 on two of the defect's structures and on the perfect cell, with the atoms held. Those are the states that were stable in r²SCAN or might become so, with any other spin that lay lowest in PBEsol but that neither of the two could hold, and the hybrid hasn't tested any other charge. The valence-band top is the perfect cell's highest level, moved by r²SCAN's step from its k-point to the true top, and the gap of 1.3 eV is HSE06's by our DFT code. These values leave out spin–orbit coupling, which hardly changes the ground state's gap.", "Its levels in HSE06 aren't settled, since not every run finished soundly.", "Counting from the valence-band top, the study from r²SCAN's energies, in the same gap, has no level in the gap.", "These further numbers aren't settled. HSE06 has only a state at a charge of 0, and so no level."]}, "run_times": {"this_property": ["Our DFT code, r²SCAN single point (8 atoms, 4×4×4 k-mesh): 5 s on 4 vCPUs (AMD EPYC).", "Our DFT code, HSE06 single point with band energies (8 atoms, 5×5×5 k-mesh, bands at 2 k-points): 83 s on 16 vCPUs (AMD EPYC).", "Our DFT code, r²SCAN single point with band energies (8 atoms, 5×5×5 k-mesh, bands at 4 k-points): 11 s on 4 vCPUs (AMD EPYC).", "Our DFT code, r²SCAN DFPT permittivity and Born charges with their ground state (8 atoms, 4×4×4 k-mesh): 7.1 min on 4 vCPUs (AMD EPYC).", "Our DFT code, r²SCAN DFPT Γ-point phonons with their ground state (8 atoms, 4×4×4 k-mesh): 27 s on 16 vCPUs (AMD EPYC).", "pydefect, finite-size charge corrections, 18 runs: 2 to 6 s each on 4 vCPUs (AMD EPYC), summing to 47 s.", "Its runs, timed or not, include those on the perfect crystal, and the semilocal search for the defect's structures."]}}